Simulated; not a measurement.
{"formula": "C7H10CoN2O11", "space_group": "P-1", "property": "magnetic ground state among collinear orders", "method": {"name": "r²SCAN+U+rVV10 (U = 2.3 eV on Co)", "program": "dft", "known_error": "On oxides and halides with a U in our tests, it told rightly whether a magnet has a net moment or is an antiferromagnet in 158 of 184, missed measured ordered moments by 0.3 μB on average, and gave an order to 10 of 11 that really have none. Its competing phases and elements may have used any of our builds. Put on one zero, their energies agreed within 0.13 meV per atom in nine of ten, but about one magnetic run in fifty ended in another state."}, "notes": ["The moments are spins alone, and a site's is that within a sphere whose radius is about 0.4 of its atom's shortest bond.", "A label such as Co1 counts that element's sites, in the structure's order.", "In our tests on oxides, the gap in r²SCAN with a U missed measured ones by 0.5 eV on average, and was about as often too wide as too narrow."], "caution": "Some of these results are doubtful; see the notes after them.", "structure": {"cell": {"a": 6.603, "b": 7.619, "c": 11.274, "alpha": 93.2, "beta": 96.71, "gamma": 93.8}, "sites": [["N", "2i", 0.1322, 0.6916, 0.3446], ["N", "2i", 0.3348, 0.231, 0.5891], ["H", "2i", 0.1121, 0.4153, 0.9524], ["H", "2i", 0.1204, 0.6077, 0.6537], ["H", "2i", 0.1488, 0.5672, 0.8629], ["H", "2i", 0.212, 0.8915, 0.5445], ["H", "2i", 0.2252, 0.8817, 0.8289], ["H", "2i", 0.3307, 0.6423, 0.7346], ["H", "2i", 0.3423, 0.0494, 0.9026], ["H", "2i", 0.3711, 0.3723, 0.3832], ["H", "2i", 0.3602, 0.7768, 0.0991], ["H", "2i", 0.4464, 0.2652, 0.8168], ["Co", "1a", 0, 0, 0], ["Co", "1e", 0.5, 0.5, 0], ["C", "2i", 0.1901, 0.8785, 0.3527], ["C", "2i", 0.1994, 0.9688, 0.2444], ["C", "2i", 0.2269, 0.9632, 0.4652], ["C", "2i", 0.2698, 0.1526, 0.26], ["C", "2i", 0.2883, 0.2577, 0.1525], ["C", "2i", 0.2906, 0.1413, 0.4738], ["C", "2i", 0.3172, 0.2345, 0.3724], ["O", "2i", 0.0534, 0.6287, 0.4287], ["O", "2i", 0.1496, 0.8895, 0.142], ["O", "2i", 0.1503, 0.2325, 0.065], ["O", "2i", 0.1644, 0.6025, 0.2559], ["O", "2i", 0.1925, 0.6817, 0.7202], ["O", "2i", 0.1958, 0.5206, 0.9395], ["O", "2i", 0.2506, 0.9446, 0.9073], ["O", "2i", 0.2976, 0.1506, 0.6781], ["O", "2i", 0.4083, 0.3843, 0.5974], ["O", "2i", 0.4393, 0.3688, 0.1557], ["O", "2i", 0.5016, 0.7435, 0.0992]], "relaxed_in": "r²SCAN+U+rVV10 (U = 2.3 eV on Co)", "starting_structure": "a measured one from the Crystallography Open Database"}, "values": {"magnetic_order": "ferromagnetic", "kind_of_order_is_decided_in_this_method": false, "net_moment_μB_per_formula_unit": 3.0, "magnetisation_T": 0.12, "site_moments_μB": {"Co1": 2.6, "Co2": 2.64}}, "ground_state": {"method": "r²SCAN+U+rVV10", "program": "dft", "energy_above_hull_meV_per_atom": 335}, "notes_on_the_results": {"notes": ["The lowest orders that were compared lie within 1 meV per magnetic atom of each other, so in this method the crystal would order only below about 10 K, if at all, unless other pairs of spins couple more strongly.", "Its volume ends 5% smaller than in the measured structure from which it began. The calculation leaves out thermal and zero-point expansion.", "The magnetic order is undecided, since the lowest states are too close to rank with confidence. One of them has opposed spins and no net moment, and the values are for another.", "This is the lowest state found from 13 collinear starts. With the full k-points, and relaxed only where that promised a gain, the best other state, in which the share of pairs that are opposed is half of Co1–Co2 at 4.87 Å, half at 5.20 Å and all of Co1–Co1 at 11.27 Å, lies within 0.1 meV per Co of it.", "The electrons with a U may settle in several states, and this is the lowest that a search found in this cell."]}}